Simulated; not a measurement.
{"material": "amorphous Si₆₂B₂₂C₁₀N₆ at 2.080 g/cm³", "nominal_atomic_percent": {"B": 22.0, "C": 10.0, "N": 6.0, "Si": 62.0}, "how_its_cells_were_made": "Learned potentials (NEPs) cooled 6 melts of about 100 atoms (starting temperature 2900 to 3600 K) at 6.4 to 7.8 K/ps, at the stated density. Of several coolings of each, the amorphous one of lowest energy was annealed by the learned potential PET-MAD. The amorphous ones were 2 from NEP89 and 4 from the NEP fitted to PBEsol. VASP, in r²SCAN+rVV10 without spin, then relaxed each glass's atoms at 0 K. Springs hindered gas molecules from forming while it was hot. The density is an input. So fast a quench leaves far more dangling bonds than a real film has, and the composition may really crystallise or unmix.", "cell": "Number 3 of 6. One cell's values scatter about the glass's.", "atoms_in_the_cell": {"B": 22, "C": 10, "N": 6, "Si": 62}, "structure": {"method": "A learned potential's quench, last relaxed in r²SCAN+rVV10 by our DFT code.", "cubic_cell_side_angstrom": 12.035, "positions_angstrom": {"B": [[2.28, 10.29, 8.38], [5.34, 6.08, 5.11], [10.23, 1.56, 7.14], [7.64, 2.79, 9.22], [8.03, 2.07, 4.8], [9.2, 1.71, 5.85], [6.12, 5.61, 6.95], [6.26, 8.93, 6.8], [8.4, 11.36, 8.52], [10.55, 4.23, 1.22], [6.89, 3.42, 4.59], [7.16, 0.06, 0.57], [10.62, 0.92, 3.01], [6.38, 4.64, 5.59], [5.6, 5.92, 8.51], [9.41, 1.14, 4.15], [11.29, 5.7, 1.1], [10.07, 0.21, 8.21], [4.6, 11.86, 0.98], [2.4, 6.65, 1.03], [5.5, 0.39, 10.76], [4.61, 6.83, 9.59]], "C": [[5.18, 11.54, 6.69], [3.36, 11.65, 1.87], [3.17, 1.52, 7.6], [2.59, 9.94, 6.84], [6.97, 0.77, 11.26], [0.8, 9.94, 8.97], [0.17, 8.35, 11.2], [10.43, 10.94, 10.99], [1.51, 11.32, 11.42], [3.35, 8.99, 11.48]], "N": [[3.77, 6.37, 0.8], [8.28, 11.47, 1.28], [5.99, 11.95, 1.46], [5.5, 0.54, 9.32], [4.45, 11.84, 11.54], [3.31, 10.96, 9.12]], "Si": [[9.89, 11.37, 5.16], [4.9, 2.83, 5.02], [8.81, 8.62, 0.04], [9.03, 9.94, 10.04], [7.03, 5.52, 1.29], [3.89, 11.16, 3.47], [4.48, 4.83, 10.03], [0.05, 7.78, 5.74], [6.94, 7.4, 7.85], [5.61, 4.08, 11.93], [1.01, 0.98, 10.67], [11.86, 2.81, 7.41], [0.67, 8.06, 9.33], [2.24, 8.12, 6.6], [7.07, 11.15, 2.58], [4.28, 0.1, 8.22], [2.83, 7.03, 8.59], [6.18, 3.91, 8.33], [11.77, 10.08, 4.49], [10.75, 0.58, 10.15], [3.23, 10.75, 10.88], [1.09, 6.11, 4.39], [11.66, 4.71, 9.08], [11.6, 11.26, 2.37], [4.57, 7.57, 11.58], [4.46, 9.82, 6.35], [2.15, 3.57, 2.16], [3.39, 6.82, 4.94], [10.5, 5.05, 11.2], [7.24, 0.77, 9.37], [9.76, 10.66, 0.79], [1.86, 8.15, 11.92], [11.77, 10.97, 7.83], [4.04, 8.93, 3.95], [1.29, 11.09, 6.0], [7.31, 2.63, 11.24], [8.72, 4.11, 0.42], [4.82, 0.47, 5.13], [6.12, 7.98, 5.04], [2.57, 1.01, 5.78], [6.27, 8.92, 2.88], [1.16, 1.99, 0.77], [5.99, 4.86, 3.39], [4.22, 3.1, 7.25], [4.24, 4.8, 1.61], [2.54, 2.93, 4.42], [11.19, 6.89, 7.95], [1.72, 2.05, 8.7], [11.27, 2.51, 1.9], [2.69, 4.92, 7.4], [7.63, 0.01, 4.68], [1.12, 4.22, 5.82], [2.03, 4.22, 9.53], [1.01, 5.64, 2.07], [1.64, 11.79, 1.24], [0.16, 10.21, 10.77], [6.97, 10.85, 6.79], [9.56, 2.33, 8.94], [9.24, 8.17, 8.38], [10.78, 7.28, 11.96], [6.67, 7.79, 0.8], [9.58, 10.28, 7.24]]}}, "density": {"method": "It's an input.", "g_per_cm3": 2.08}, "pressure": {"method": "The static pressure at that density, in r²SCAN+rVV10 by our DFT code.", "known_error": "It was within 1.5 GPa of VASP's in 19 films. It depends on the quench, and isn't a prediction of a deposited film's stress.", "gpa": -4.3}, "thermal_conductivity": {"method": "Calculated by the harmonic theory of Allen and Feldman, in r²SCAN+rVV10 without spin, by our plane-wave PAW DFT code. That relaxed the cell's atoms again at its volume, to 0.003 eV/Å, and found its force constants by perturbation theory, at 500 eV and the k-point (¼, ¼, ¼). They were interpolated to 4×4×4 wavevectors. The long-ranged forces of the Born charges are left out in this cell, where the filled and empty levels at that k-point, which may be a defect's, lie within 0.5 eV, and the levels there are smeared by 0.05 eV. A mode's diffusivity sums its couplings to the others by the heat flux, and we gave that sum's delta function a Gaussian's standard deviation of 1.2 meV, which is four spacings of the lower half of the modes. The modes have Bose–Einstein statistics, and the structure is frozen at every temperature. Anharmonicity, the long free paths of sound waves, any electrons' heat and a film's interfaces are left out.", "known_error": "It failed its check, and can read far too low. For 17 films of silicon nitride, silicon and carbon at room temperature, it gave a median 0.7 of the measured value, and 0.4 to 1.0 for eight in ten. It told them apart no better than one constant does. Hydrogenated silicon came out at a third of the measured value, and a bulk diamond-like carbon at under a tenth. Three carbon films read 0.8 to 1.5 at room temperature, and 0.4 to 0.9 at 100 K.", "cautions": ["Some of these results are doubtful; see the notes after them."], "at_300_k_w_per_m_k": 0.651, "along_x_y_and_z_at_300_k_w_per_m_k": [0.646, 0.659, 0.65], "by_temperature_w_per_m_k": {"100 K": 0.359, "150 K": 0.492, "200 K": 0.572, "250 K": 0.62, "300 K": 0.651, "400 K": 0.686, "500 K": 0.705, "600 K": 0.715}, "notes_on_the_results": {"cautions": ["In this cell, halving or doubling the Gaussian changes the value at 100 K by 12%."]}}, "notes_on_the_results": {"remarks": ["The cells that count have small voids, as 2% of their volume lies over 2.5 Å from any atom."]}, "run_times": ["r²SCAN+rVV10 relaxation, perturbation theory and Allen–Feldman sums in our DFT code (100 atoms): 618 s on 16 vCPUs (AMD EPYC)."]}